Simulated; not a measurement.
{"material": "amorphous SiO₂/largely crystalline HfO₂ with an oxide layer of 50% Ga and 50% Nb", "family": "dipole layers between amorphous silica and largely crystalline hafnia", "design": {"dopant": "Ga", "codopant": "Nb", "share": 50}, "added_cations_1e14_per_cm2": {"Ga": 3.63, "Nb": 3.63}, "method": "Learned potentials made this structure. NEP89 quenched the two films, and PET-MAD relaxed them, and then, with every mass set to 25 u, melted the middle of the stack at 5000 K, held it at 3200 K for 4.5 ps, cooled it to 1400 K in 9 ps and then to 100 K, and relaxed it. r²SCAN at 500 eV (PAW, Γ point, dipole correction) then relaxed it for up to 12 steps, towards 0.12 eV/Å. Atoms tagged 0 stayed where the potentials put them, and those tagged 2 moved as one body. The undoped stacks' and crystalline oxides' values were calculated beforehand in the DFT code, with the same PAW files. A threshold shift is the vacuum step of a blank, which is the same stack with a layer of HfO₂, less this stack's.", "check_against_measurements": "This method missed its check: for six elements, differences between mean shifts were 0.32 V off, where 0.25 was allowed and predicting no change gives 0.44. That supports a large change's direction, and not its size. The other quantities are unchecked. No measured shift was compared for Ga. No measured shift was compared for Nb.", "limits": "There is no silicon channel, gate metal or fixed charge, and the layer was put at the interface by hand. The potentials have no explicit long-range electrostatics. PET-MAD's energies favour large dipoles more than r²SCAN's do, so it probably exaggerates differences between layers. The slab's free faces can set its gap. The melt's height is fixed by an assumed volume for each oxide, which the added thickness mostly repeats.", "note": "This is one small glass. Its step scatters from glass to glass by 0.6 to 1.2 V, depending on the layer, so only the mean of many is a prediction. A state's shares are as the DFT code divides it among the atoms, and another division would give other shares.", "zero_of_the_shifts": "The blank only adds HfO₂ to HfO₂, which should shift nothing, yet its vacuum step lies 0.26 ± 0.05 V from that of the stack with no layer, for an unknown cause. So the zero of these shifts is unsure by about that much, and those from the blank were mostly more negative than the measured ones. This layer's mean shift is negative from the blank and positive from the stack with no layer, so the calculation doesn't show which way it moves a threshold.", "threshold_shift_of_all_cells_V": {"mean": -0.053, "standard_error": 0.07, "cells": 127, "mean_from_the_stack_with_no_layer": 0.209}, "r2SCAN": {"vacuum_step_hafnia_less_silica_eV": -1.744, "slab_gap_eV": 3.193, "highest_filled_state_shares": {"O": 0.95, "Si": 0.0, "Hf": 0.05, "Nb": 0.0, "Ga": 0.0}, "lowest_empty_state_shares": {"O": 0.33, "Si": 0.0, "Hf": 0.08, "Nb": 0.58, "Ga": 0.01}, "threshold_shift_V": 0.362, "largest_force_left_eV_per_angstrom": 0.114, "dopants": {"Ga": {"effective_coordination_number": 3.95, "oxygen_bond_angstrom": 1.863, "share_of_its_oxygens_on_Si": 0.6, "share_of_its_oxygens_on_Hf": 0.4}, "Nb": {"effective_coordination_number": 4.51, "oxygen_bond_angstrom": 1.916, "share_of_its_oxygens_on_Si": 0.18, "share_of_its_oxygens_on_Hf": 0.65}}, "Si_O_Si_bridges": 40, "oxygens_on_one_Si": 16, "O_O_bonds": 0}, "structure_from_the_learned_potentials": {"cell_angstrom": [10.5, 10.5, 29.0], "elements": "O O O O O O O O Si O Si O O O Si O Si O O Si O Si O O Si Si Si O O O Si O O O Si O Si O O O Si O O O O O O O O Si Si Si Si O Si O O O O Si O O Si O Si O Si O O O Si Si Hf O O Hf Hf O O O O Hf O O O O O Hf O Hf O O O O Hf O O Hf O Hf O Hf O O O O O O Hf O O O O Hf Hf Hf O Hf O O Hf O O O Hf O Hf O O O Hf Hf O O Hf O Hf O O O Hf O Hf O Nb O O O O Nb O O O O Ga O O O Ga Ga O Nb O Nb Ga O O O", "tags": "001010101101101100101000000111100101010101101000101000101111001110101011212122221212212111121121211212122211222212112122112122122122112111121211111111111111111111111111", "positions_angstrom": [[5.346, 7.885, 5.379], [6.791, 5.822, 5.78], [8.53, 10.084, 10.031], [0.037, 2.566, 6.595], [6.407, 6.591, 11.849], [3.437, 4.273, 8.014], [8.599, 7.456, 10.523], [1.665, 0.792, 5.626], [3.24, 9.4, 12.29], [7.505, 1.979, 10.227], [1.586, 2.216, 6.389], [7.488, 5.11, 9.982], [2.196, 8.39, 11.558], [2.336, 8.826, 7.125], [8.36, 0.991, 9.23], [1.625, 3.175, 9.824], [7.77, 0.373, 6.227], [4.191, 5.452, 5.755], [8.859, 5.684, 12.312], [1.474, 7.513, 7.602], [5.543, 1.055, 11.52], [8.383, 5.905, 6.049], [7.542, 0.557, 7.823], [5.347, 9.317, 7.575], [9.937, 8.491, 5.839], [5.214, 8.133, 8.69], [2.143, 9.734, 5.764], [1.354, 4.316, 12.83], [4.667, 8.68, 12.136], [3.899, 8.116, 9.594], [10.494, 3.013, 9.958], [5.153, 6.782, 7.774], [8.458, 3.424, 7.914], [3.798, 2.976, 12.171], [2.932, 2.97, 8.829], [3.115, 0.374, 11.584], [5.375, 6.476, 6.177], [7.208, 9.001, 12.117], [8.534, 5.994, 7.674], [2.975, 5.904, 10.832], [9.028, 3.075, 6.416], [8.046, 3.946, 17.003], [9.979, 4.503, 9.465], [8.937, 9.77, 5.928], [6.693, 2.461, 15.325], [9.098, 7.178, 5.302], [3.725, 9.862, 5.323], [1.899, 6.135, 6.822], [9.862, 1.684, 9.191], [8.52, 4.809, 8.784], [7.723, 8.811, 10.567], [2.922, 4.879, 6.583], [5.168, 9.394, 5.946], [10.449, 7.977, 7.293], [6.034, 7.983, 12.647], [0.84, 8.941, 5.06], [6.459, 8.445, 9.631], [9.971, 2.894, 11.484], [9.119, 3.869, 14.272], [1.55, 3.119, 13.94], [6.382, 10.398, 5.514], [2.355, 1.893, 7.775], [2.652, 7.392, 10.336], [4.045, 2.231, 9.724], [6.941, 1.819, 11.738], [8.192, 1.866, 5.719], [4.068, 1.649, 11.246], [2.261, 3.598, 5.791], [1.52, 7.294, 9.19], [8.988, 4.465, 5.564], [2.946, 6.405, 16.736], [7.834, 6.171, 11.19], [3.979, 2.38, 23.515], [2.122, 1.1, 15.937], [2.69, 4.133, 23.885], [5.471, 7.332, 18.625], [1.314, 4.132, 22.415], [0.192, 9.382, 22.119], [7.972, 5.875, 21.925], [7.966, 9.377, 21.924], [2.773, 4.951, 17.495], [3.976, 9.38, 23.516], [6.786, 4.046, 20.384], [5.445, 5.881, 22.117], [5.13, 7.63, 23.936], [4.107, 0.817, 19.764], [2.718, 9.38, 21.933], [5.067, 3.319, 14.184], [3.021, 3.251, 14.588], [5.57, 0.101, 18.519], [4.494, 5.143, 13.352], [7.936, 7.629, 23.877], [6.558, 2.02, 18.134], [1.62, 7.801, 20.285], [1.313, 7.633, 22.417], [4.468, 7.008, 16.876], [2.685, 0.63, 23.887], [2.518, 9.666, 19.724], [0.369, 9.316, 15.429], [3.982, 5.88, 23.513], [6.853, 0.479, 20.221], [6.565, 4.131, 22.41], [0.989, 1.661, 13.584], [10.376, 7.633, 23.94], [5.132, 4.13, 23.938], [2.688, 7.633, 23.888], [2.274, 2.276, 18.474], [9.282, 3.922, 19.767], [9.224, 9.38, 23.508], [2.722, 5.884, 21.932], [0.194, 2.382, 22.119], [5.44, 9.382, 22.12], [4.081, 6.328, 19.607], [9.226, 2.381, 23.509], [2.378, 3.154, 16.676], [0.299, 8.492, 17.179], [5.128, 0.631, 23.94], [7.77, 2.318, 19.804], [7.935, 0.633, 23.873], [10.375, 0.631, 23.937], [8.272, 8.947, 19.682], [1.609, 9.686, 18.027], [7.938, 4.133, 23.886], [6.774, 7.451, 20.286], [6.558, 0.632, 22.408], [7.968, 2.389, 21.925], [3.495, 2.651, 19.962], [0.197, 5.883, 22.124], [10.379, 4.129, 23.939], [1.433, 0.833, 20.357], [1.311, 0.632, 22.415], [9.226, 5.879, 23.511], [7.991, 1.061, 12.769], [9.237, 7.193, 19.632], [6.56, 7.632, 22.407], [6.771, 9.004, 18.291], [2.247, 6.042, 19.607], [4.316, 8.992, 19.064], [9.376, 9.342, 18.136], [2.72, 2.378, 21.933], [8.044, 5.609, 19.806], [5.442, 2.382, 22.12], [0.364, 2.538, 19.434], [9.934, 6.157, 16.584], [9.681, 4.407, 16.311], [3.004, 9.55, 13.926], [1.84, 7.109, 17.711], [0.289, 3.467, 17.609], [5.838, 7.675, 14.221], [8.166, 2.173, 14.304], [2.854, 6.361, 15.146], [4.786, 10.301, 16.642], [4.736, 3.719, 18.869], [4.697, 1.233, 14.14], [0.502, 0.536, 14.993], [9.385, 1.288, 19.394], [6.602, 5.604, 18.248], [1.708, 4.087, 20.259], [9.931, 4.332, 12.544], [4.742, 6.351, 14.812], [0.841, 3.676, 15.315], [3.699, 0.254, 15.24], [6.654, 3.098, 12.747], [5.917, 3.762, 17.344], [3.162, 4.765, 12.158], [9.356, 1.293, 15.396], [4.432, 2.773, 16.522], [5.608, 4.803, 15.628]]}, "structure_after_r2SCAN": {"cell_angstrom": [10.5, 10.5, 29.0], "elements": "O O O O O O O O Si O Si O O O Si O Si O O Si O Si O O Si Si Si O O O Si O O O Si O Si O O O Si O O O O O O O O Si Si Si Si O Si O O O O Si O O Si O Si O Si O O O Si Si Hf O O Hf Hf O O O O Hf O O O O O Hf O Hf O O O O Hf O O Hf O Hf O Hf O O O O O O Hf O O O O Hf Hf Hf O Hf O O Hf O O O Hf O Hf O O O Hf Hf O O Hf O Hf O O O Hf O Hf O Nb O O O O Nb O O O O Ga O O O Ga Ga O Nb O Nb Ga O O O", "tags": "001010101101101100101000000111100101010101101000101000101111001110101011212122221212212111121121211212122211222212112122112122122122112111121211111111111111111111111111", "positions_angstrom": [[5.346, 7.885, 5.379], [6.791, 5.822, 5.78], [8.549, 10.068, 9.998], [0.037, 2.566, 6.595], [6.519, 6.567, 11.89], [3.437, 4.273, 8.014], [8.658, 7.447, 10.521], [1.665, 0.792, 5.626], [3.33, 9.374, 12.279], [7.594, 2.0, 10.207], [1.586, 2.216, 6.389], [7.523, 5.107, 10.006], [2.246, 8.39, 11.571], [2.336, 8.826, 7.125], [8.401, 0.981, 9.207], [1.644, 3.182, 9.828], [7.77, 0.373, 6.227], [4.191, 5.452, 5.755], [8.984, 5.653, 12.297], [1.474, 7.513, 7.602], [5.655, 1.052, 11.473], [8.383, 5.905, 6.049], [7.542, 0.557, 7.823], [5.347, 9.317, 7.575], [9.937, 8.491, 5.839], [5.214, 8.133, 8.69], [2.143, 9.734, 5.764], [1.512, 4.264, 12.834], [4.738, 8.614, 12.125], [3.91, 8.132, 9.6], [10.517, 3.006, 9.95], [5.153, 6.782, 7.774], [8.458, 3.424, 7.914], [3.937, 2.955, 12.15], [2.932, 2.97, 8.829], [3.24, 0.346, 11.571], [5.375, 6.476, 6.177], [7.263, 8.993, 12.094], [8.534, 5.994, 7.674], [3.038, 5.915, 10.874], [9.028, 3.075, 6.416], [8.298, 3.796, 17.026], [9.988, 4.489, 9.454], [8.937, 9.77, 5.928], [6.914, 2.399, 15.307], [9.098, 7.178, 5.302], [3.725, 9.862, 5.323], [1.899, 6.135, 6.822], [9.906, 1.67, 9.174], [8.52, 4.809, 8.784], [7.756, 8.787, 10.539], [2.922, 4.879, 6.583], [5.168, 9.394, 5.946], [10.449, 7.977, 7.293], [6.12, 7.961, 12.652], [0.84, 8.941, 5.06], [6.486, 8.399, 9.616], [10.044, 2.884, 11.493], [9.309, 3.808, 14.276], [1.734, 3.045, 13.917], [6.382, 10.398, 5.514], [2.355, 1.893, 7.775], [2.679, 7.386, 10.344], [4.063, 2.216, 9.698], [7.059, 1.797, 11.72], [8.192, 1.866, 5.719], [4.171, 1.632, 11.213], [2.261, 3.598, 5.791], [1.548, 7.278, 9.194], [8.988, 4.465, 5.564], [3.173, 6.266, 16.748], [7.932, 6.153, 11.207], [4.295, 2.164, 23.504], [2.328, 1.0, 15.902], [3.006, 3.917, 23.874], [5.743, 7.136, 18.611], [1.629, 3.915, 22.404], [0.507, 9.166, 22.107], [8.287, 5.659, 21.913], [8.282, 9.16, 21.912], [3.058, 4.803, 17.502], [4.292, 9.164, 23.504], [7.064, 3.831, 20.364], [5.76, 5.664, 22.106], [5.446, 7.414, 23.925], [4.394, 0.614, 19.717], [3.033, 9.164, 21.921], [5.252, 3.248, 14.167], [3.21, 3.165, 14.564], [5.849, -0.1, 18.472], [4.665, 5.087, 13.362], [8.251, 7.412, 23.865], [6.833, 1.822, 18.095], [1.919, 7.599, 20.28], [1.629, 7.416, 22.406], [4.695, 6.879, 16.872], [3.001, 0.414, 23.875], [2.809, 9.463, 19.696], [0.586, 9.221, 15.428], [4.297, 5.664, 23.502], [7.151, 0.268, 20.198], [6.88, 3.915, 22.399], [1.16, 1.596, 13.557], [10.692, 7.416, 23.929], [5.448, 3.914, 23.926], [3.003, 7.417, 23.877], [2.522, 2.092, 18.418], [9.56, 3.726, 19.777], [9.54, 9.164, 23.496], [3.037, 5.668, 21.92], [0.51, 2.166, 22.108], [5.756, 9.166, 22.109], [4.361, 6.145, 19.604], [9.542, 2.165, 23.497], [2.609, 3.033, 16.652], [0.559, 8.332, 17.142], [5.443, 0.415, 23.928], [8.045, 2.108, 19.775], [8.25, 0.416, 23.861], [10.69, 0.415, 23.925], [8.534, 8.74, 19.664], [1.9, 9.495, 18.002], [8.253, 3.917, 23.874], [7.049, 7.24, 20.272], [6.873, 0.416, 22.396], [8.284, 2.173, 21.913], [3.732, 2.419, 19.924], [0.512, 5.667, 22.112], [10.694, 3.913, 23.927], [1.751, 0.65, 20.337], [1.627, 0.415, 22.404], [9.542, 5.663, 23.499], [8.116, 1.007, 12.718], [9.495, 6.978, 19.604], [6.876, 7.416, 22.395], [7.052, 8.801, 18.257], [2.534, 5.839, 19.602], [4.603, 8.799, 19.034], [9.66, 9.159, 18.147], [3.035, 2.162, 21.922], [8.309, 5.397, 19.784], [5.757, 2.166, 22.108], [0.63, 2.367, 19.395], [10.163, 6.048, 16.561], [9.918, 4.295, 16.303], [3.126, 9.539, 13.917], [2.059, 6.927, 17.736], [0.542, 3.373, 17.609], [5.94, 7.669, 14.23], [8.368, 2.092, 14.261], [3.04, 6.263, 15.164], [5.031, 10.183, 16.617], [4.991, 3.476, 18.838], [4.906, 1.155, 14.106], [0.722, 0.432, 14.949], [9.667, 1.106, 19.333], [6.834, 5.403, 18.238], [1.999, 3.876, 20.253], [10.088, 4.326, 12.551], [4.943, 6.267, 14.833], [1.056, 3.584, 15.315], [3.929, 0.18, 15.228], [6.815, 3.069, 12.737], [6.165, 3.579, 17.307], [3.32, 4.755, 12.17], [9.564, 1.207, 15.333], [4.654, 2.614, 16.457], [5.801, 4.694, 15.636]]}, "run_times": ["melt and quench of 2 cells with the learned potential PET-MAD, 64 runs (168 atoms): 3,096 to 5,842 s each on 4 vCPUs (AMD EPYC, Intel Xeon).", "r²SCAN relaxation, 127 runs (168 atoms): 116 to 860 s each on 16 vCPUs (AMD EPYC, Intel Xeon).", "HSE06 single point, 4 runs (168 atoms): 423 to 811 s each on 16 vCPUs (AMD EPYC, Intel Xeon)."]}